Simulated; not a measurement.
{"formula": "IrPd2Zn8", "space_group": "Immm", "property": "Bader charges", "method": {"name": "r²SCAN, with Bader's analysis of the density", "program": "our DFT code", "known_error": "In our tests on over 100 crystals, our DFT code's and VASP's mean charges of an element differed by 0.01 e in the median, and by about 0.3 e at most, in perchlorates, where our DFT code's match a calculation with all the electrons."}, "notes": ["Sites are numbered by element in the order of the structure's list, and are given only where an element's atoms differ by 0.05 e or more.", "A Bader charge is not an oxidation state: in a salt it's usually smaller, and in an alloy it also counts how the atoms share the space.", "Our own script averages the atoms' charges, and gives any maximum of the density on a bond between two like atoms of a non-metal or metalloid to those atoms.", "Electrons between the atoms, as in an electride, count as an atom's unless the density has a maximum there.", "The values leave out spin–orbit coupling."], "structure": {"cell": {"a": 4.111, "b": 6.65, "c": 11.494}, "sites": [["Ir", "2a", 0, 0, 0], ["Pd", "4i", 0, 0, 0.2941], ["Zn", "4h", 0, 0.1977, 0.5], ["Zn", "4j", 0.5, 0, 0.1487], ["Zn", "8l", 0, 0.2942, 0.1432]], "relaxed_in": "r²SCAN", "starting_structure": "a calculated one from the Alexandria database"}, "values": {"mean_charges_e": {"Ir": -1.14, "Pd": -0.73, "Zn": 0.33}, "charges_of_unlike_sites_e": {"Zn1": 0.27, "Zn2": 0.39, "Zn3": 0.32}, "mean_basin_volumes_Å3": {"Ir": 20.4, "Pd": 18.0, "Zn": 12.6}}, "ground_state": {"method": "r²SCAN", "program": "our DFT code", "energy_above_hull_meV_per_atom": 26, "magnetic_order": "none"}, "run_times": {"this_property": ["Our DFT code, r²SCAN single point with Bader charges (11 atoms, 648 k-points): 19 s on 16 vCPUs (AMD EPYC)."]}}